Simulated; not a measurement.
{"formula": "La2O2S", "space_group": "P6_3/mmc", "property": "lattice thermal conductivity", "of": {"temperature_K": 300}, "method": {"name": "the phonons' Boltzmann equation with three-phonon, four-phonon and isotope scattering, and wave-like tunnelling between branches, on forces from r²SCAN", "program": "The DFT code, phono3py 4.13 and FourPhonon 1.3, with our own scripts for the force constants", "known_error": "In our test of r²SCAN near 300 K on 44 crystals that are bonded in three dimensions, it lay typically 13% above single crystals' measured values and 50% above polycrystals', and one in ten was off by a factor of 2."}, "notes": ["The conductivity is a mean over directions, for the perfect lattice as it is at 0 K, whether or not that survives to this temperature.", "The force constants were fitted to the forces in 68 randomly displaced supercells, with Born charges found by perturbation theory with r²SCAN.", "The strongest bonds set the cubic forces' share, which says little of a loosely held atom.", "The carriers' medians are weighted by the heat that each mode carries, and that of the free path needn't be the product of the other two. These medians follow whichever modes still carry the heat, so more scattering can raise them.", "Branches are counted from the lowest at each wavevector.", "The phonons' mesh has 1,125 wavevectors, and a listed mode's share of the heat is that of all its equivalent wavevectors together. The modes nearest Γ also stand for the longer waves that the mesh misses, so their shares, and those of the lowest frequencies, depend on the mesh.", "Tunnelling between branches is in the conductivity, and is left out of the shares of the heat and of the medians.", "The crystal is taken as perfectly ordered, and any mixing of its elements on one kind of site, as in a solid solution, would usually lower the conductivity, and greatly if their masses differ widely.", "Wavevectors q are in the reciprocal axes of the conventional cell.", "The remaining notes are on the crystal's structure and ground state.", "The gap in r²SCAN is typically 20 to 30% too narrow, by our tests."], "values": {"conductivity_W_per_m_K": 10, "conductivity_by_axis_W_per_m_K": {"a": 11, "b": 11, "c": 7.3}, "isotopically_pure_conductivity_W_per_m_K": 10, "conductivity_in_100_nm_grains_W_per_m_K": 5.8, "conductivity_by_axis_within_one_100_nm_grain_W_per_m_K": {"a": 6.8, "b": 6.8, "c": 3.7}, "frequency_below_which_heat_is_carried_in_100_nm_grains_cm-1": {"50%": 83, "90%": 164}, "percent_of_heat_by_the_lowest_three_branches_in_100_nm_grains": 48, "lattice_thermal_diffusivity_mm2_per_s": 5.5, "isochoric_heat_capacity_MJ_per_m3_K": 1.83, "heat_carriers": {"median_free_path_nm": 65, "median_speed_km_per_s": 2.7, "median_lifetime_ps": 22, "percent_of_heat_capacity_that_carries_half_the_heat": 1.4}, "frequency_below_which_heat_is_carried_cm-1": {"50%": 60, "90%": 135}, "percent_of_heat_by_frequency_cm-1": {"0 to 20": 3, "20 to 40": 25, "40 to 60": 21, "60 to 80": 17, "80 to 100": 11, "100 to 120": 8, "120 to 140": 5, "140 to 160": 3, "160 to 180": 1, "over 180": 5}, "percent_of_heat_by_branch": {"1": 21, "2": 19, "3": 22, "4": 10, "5": 8, "6": 3, "7 to 30": 17}, "modes_that_carry_the_most_heat": [{"branch": 3, "at": "q = (1/15, 0, 0)", "equivalent_wavevectors": 6, "frequency_cm-1": 34, "speed_km_per_s": 5.3, "lifetime_ps": 110, "percent_of_heat": 7.1}, {"branch": 3, "at": "q = (1/15, 0, 1/5)", "equivalent_wavevectors": 12, "frequency_cm-1": 42, "speed_km_per_s": 5.2, "lifetime_ps": 57, "percent_of_heat": 5.4}, {"branch": 2, "at": "q = (1/15, 0, 1/5)", "equivalent_wavevectors": 12, "frequency_cm-1": 24, "speed_km_per_s": 3.0, "lifetime_ps": 110, "percent_of_heat": 3.6}, {"branch": 3, "at": "q = (0, 0, 1/5)", "equivalent_wavevectors": 2, "frequency_cm-1": 26, "speed_km_per_s": 5.5, "lifetime_ps": 170, "percent_of_heat": 2.9}, {"branch": 1, "at": "q = (1/15, 0, 0)", "equivalent_wavevectors": 6, "frequency_cm-1": 17, "speed_km_per_s": 2.6, "lifetime_ps": 150, "percent_of_heat": 2.3}, {"branch": 2, "at": "q = (1/15, 0, 2/5)", "equivalent_wavevectors": 12, "frequency_cm-1": 34, "speed_km_per_s": 3.0, "lifetime_ps": 76, "percent_of_heat": 1.9}, {"branch": 5, "at": "q = (1/15, 0, 2/5)", "equivalent_wavevectors": 12, "frequency_cm-1": 60, "speed_km_per_s": 4.8, "lifetime_ps": 29, "percent_of_heat": 1.9}, {"branch": 1, "at": "q = (1/15, 1/15, 1/5)", "equivalent_wavevectors": 12, "frequency_cm-1": 33, "speed_km_per_s": 2.7, "lifetime_ps": 68, "percent_of_heat": 1.5}], "heat_capacity_weighted_anharmonic_linewidth_percent_of_frequency": 1.6, "cubic_forces_at_classical_thermal_displacements_percent_of_harmonic": 15, "four_phonon_percent_of_heat_carrying_phonons_scattering": 4, "tunnelling_percent_of_conductivity": 2}, "measured": ["Measured on La2O2S (hexagonal, P-3m1): thermal conductivity 0.05 W/(cm K) (single crystal)."], "structure": {"cell": {"a": 4.04, "c": 14.154}, "sites": [["La", "4f", "1/3", "2/3", 0.1084], ["O", "4f", "1/3", "2/3", 0.5632], ["S", "2b", 0, 0, 0.25]], "relaxed_in": "r²SCAN", "starting_structure": "a calculated one from the Alexandria database"}, "ground_state": {"method": "r²SCAN", "program": "dft", "energy_above_hull_meV_per_atom": 29, "magnetic_order": "none"}, "notes_on_the_results": {"notes": ["The conductivity would be 4% higher without four-phonon scattering, and 2% lower in the relaxation-time approximation.", "Our own correction for the longest sound waves, which phono3py's mesh samples poorly, gives 10% of the conductivity.", "The grains' walls are taken to scatter every phonon. The conductivity in grains includes 0.18 W/(m K) of tunnelling, which was calculated again with the walls' scattering added to the modes' widths. The values by axis within one grain include tunnelling.", "By the fitted force constants, the lowest optical mode at Γ is 52 cm⁻¹, moving the atoms mostly perpendicular to c, with 92% of its kinetic energy on La; and the lowest mode of the waves that double the cell, at A, is 34 cm⁻¹, moving the atoms mostly perpendicular to c, with 85% of its kinetic energy on La. Under 40 cm⁻¹ the fit can be off by tens of cm⁻¹, and can hide a weak instability. A mode can be low because its atoms are heavy, so these shares needn't show which atom is held most loosely.", "A separate calculation of its harmonic spectrum, by frozen waves, found no imaginary mode at its own wavevectors.", "The remaining notes are on the crystal's structure and ground state.", "The crystal lies 29 meV per atom above another structure of this formula, a measured one (COD 2106402) in space group P-3m1."]}, "run_times": {"this_property": ["Drawing of randomly displaced supercells: 1 s on 4 vCPUs (AMD EPYC).", "r²SCAN single point, 68 runs: from 21 s (30 atoms, 4 k-points) to 54 s (50 atoms, 4 k-points) on 4 vCPUs (Intel Xeon), summing to 40 min.", "r²SCAN single point, 4 runs: from 7 s (30 atoms, 18 k-points) to 20 s (50 atoms, 10 k-points) on 16 vCPUs, summing to 59 s.", "r²SCAN DFPT permittivity and Born charges with their ground state (10 atoms, 72 k-points, further k-points of its own for the field's response): 46 s on 4 vCPUs (Intel Xeon).", "phono3py and FourPhonon, phonon Boltzmann transport with three-phonon scattering and randomly sampled four-phonon processes, after a fit of force constants to given forces (10 atoms, 1,125 three-phonon q-points): 3.9 min on 16 vCPUs (AMD EPYC).", "Together these used 4.0 vCPU-hours."]}}